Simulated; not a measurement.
{"formula": "ZnN4H8Cl2", "space_group": "C2/m", "property": "electric field gradients and quadrupole couplings", "method": {"name": "r²SCAN+rVV10", "program": "dft", "known_error": "In our tests on 74 crystals, 83 quadrupole couplings of various elements lay typically 10% from the measured ones, and within 25% four times in five, though small ones can be far off."}, "notes": ["The gradients are for atoms at rest. Vzz is the tensor's principal value of largest size. A coupling is the size of eQVzz/h, for the isotope's tabulated quadrupole moment Q (Stone, IAEA, INDC(NDS)-0833, 2021). A site's number counts its element's sites in the structure's order.", "Our tests had no ²H, and no ¹⁴N in a molecule. Where water or a CH₃, NH₃ or NH₄ group turns, a measured coupling is an average, and can be far smaller.", "The remaining notes are on the crystal's structure and ground state.", "The gap in r²SCAN+rVV10 is typically 20 to 30% too narrow, by our tests."], "caution": "Some of these results are doubtful; see the notes after them.", "structure": {"cell": {"a": 8.854, "b": 7.881, "c": 4.111, "beta": 106.53}, "sites": [["Zn", "2a", 0, 0, 0], ["N", "8j", 0.0509, 0.1901, 0.3911], ["H", "8j", 0.0525, 0.3086, 0.2909], ["H", "8j", 0.161, 0.1644, 0.5457], ["Cl", "4i", 0.2913, 0, 0.0316]], "relaxed_in": "r²SCAN+rVV10", "starting_structure": "a measured one from the Crystallography Open Database"}, "values": {"sites": {"Zn": {"Vzz_1e21_V_per_m2": 7.71, "asymmetry": 0.09, "isotope": "67Zn", "quadrupole_coupling_size_MHz": 22.7, "highest_NQR_line_MHz": 6.81}, "N": {"Vzz_1e21_V_per_m2": -8.94, "asymmetry": 0.98, "isotope": "14N", "quadrupole_coupling_size_MHz": 4.42, "highest_NQR_line_MHz": 4.39}, "H1": {"Vzz_1e21_V_per_m2": 3.25, "asymmetry": 0.12, "isotope": "2H", "quadrupole_coupling_size_MHz": 0.225, "highest_NQR_line_MHz": 0.175}, "H2": {"Vzz_1e21_V_per_m2": 3.24, "asymmetry": 0.14, "isotope": "2H", "quadrupole_coupling_size_MHz": 0.224, "highest_NQR_line_MHz": 0.176}, "Cl": {"Vzz_1e21_V_per_m2": 5.02, "asymmetry": 0.21, "Vzz_axis": "towards a neighbouring Zn", "isotope": "35Cl", "quadrupole_coupling_size_MHz": 9.91, "highest_NQR_line_MHz": 4.99}}}, "ground_state": {"method": "r²SCAN+rVV10", "program": "dft", "energy_above_hull_meV_per_atom": 150, "magnetic_order": "none"}, "notes_on_the_results": {"notes": ["By Löwdin's projections, Cl's p orbital along the axis of Vzz holds 1.87 electrons, and the two across it 1.92 each on average. These counts move charge from anions to cations, so they compare only between sites with like neighbours, and to about 0.03 electron. In our tests an imbalance of under 0.2 electron followed the gradient poorly.", "Where the asymmetry is near 1, Vzz's sign and axis say little."]}, "run_times": {"this_property": ["r²SCAN+rVV10 single point with electric field gradients (15 atoms, 288 k-points): 7 s on 16 vCPUs (AMD EPYC).", "r²SCAN+rVV10 single point (15 atoms, 288 k-points): 7 s on 16 vCPUs (AMD EPYC).", "Together these used 3.7 vCPU-minutes."]}}